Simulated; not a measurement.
{"formula": "C2H3CuN4", "space_group": "P2_1/c", "property": "relaxed structure and formation energy", "method": {"name": "r²SCAN+rVV10", "program": "dft", "known_error": "On molecular and organic crystals with hydrogen in our tests, none with a Hubbard U, it put 14 formation energies 0.1 eV per atom below their measured enthalpies, and made volumes 5% too small, on average. Its competing phases and elements may have used any of our builds. Put on one zero, their energies agreed within 0.13 meV per atom in nine of ten, but about one magnetic run in fifty ended in another state."}, "notes": ["The hull is built from a list of measured and predicted phases of these elements, in the same method. Most of those were relaxed by a learned potential and then loosely by DFT, which in a few left the potential's cell as it was.", "In our tests the cohesive energies of 22 transition metals missed by 0.4 eV per atom on average, and a compound carries its elements' errors in proportion.", "The formation energy leaves out zero-point energy, which matters with so much hydrogen, and in our tests those of compounds rich in N–H bonds lay 0.06 to 0.19 eV per atom below their measured enthalpies.", "An organic compound can lie far above the hull and still keep, since its bonds change only over high barriers.", "The groups are judged by their atoms' distances, and leave out bonds to metals.", "A label such as Cu1 counts that element's sites, in the structure's order.", "The formation energy is relative to fcc Cu, graphite, N₂ molecules and H₂ molecules.", "Another structure of this formula may hold other molecules, as an isomer does, and then isn't a form of the same compound.", "The gap in r²SCAN+rVV10 is typically 20 to 30% too narrow, by our tests."], "values": {"formation_energy_eV_per_atom": -0.029, "energy_above_hull_meV_per_atom": 148, "cohesive_energy_eV_per_atom": 4.6, "band_gap_eV": 2.56, "gap_is_direct": false, "least_direct_gap_eV": 2.58, "density_g_per_cm3": 2.64, "volume_Å3_per_atom": 9.23, "magnetic_order": "none", "covalent_groups_of_non_metals_per_formula_unit": {"C2H3N4": 1}, "dimensions_of_bonding": 2, "is_polar": false, "nearest_neighbours_Å": {"N–H": 1.01, "C–H": 1.08, "C–N": 1.32, "Cu–N": 1.92}, "neighbours": {"Cu1 and Cu2": "3 N at 1.92 to 1.96 Å [CuN₃, with angles of 114, 118, 122 and 124°]", "C1 and C4": "3 N at 1.33 to 1.37 Å", "C2 and C3": "1 H at 1.08 Å and 2 N at 1.32 to 1.36 Å (N–C–N 113°)", "N1 and N8": "2 H at 1.01 to 1.02 Å (110 to 111° apart) and 1 C at 1.37 Å", "N2 and N7": "2 C at 1.35 to 1.36 Å (102 to 103° apart) and 1 Cu at 1.92 to 1.95 Å", "N3, N4, N5 and N6": "1 C at 1.32 to 1.33 Å, 1 N at 1.39 Å (C–N–N 106°) and 1 Cu at 1.93 to 1.96 Å", "H1 and H5": "1 N at 1.01 Å, facing 1 N at 2.77 to 2.89 Å (N–H···N 126 to 131°, beyond van der Waals contact)", "H2 and H6": "1 N at 1.02 Å, facing 1 N at 2.50 to 2.67 Å (N–H···N 148 to 174°)", "H3 and H4": "1 C at 1.08 Å"}, "shortest_distances_of_other_pairs_Å": {"Cu–Cu": 3.14}, "lowest_mixture_of_other_formulas": [{"formula": "C3H6N6", "space_group": "P2_1/c", "share_of_atoms": 0.75, "formation_energy_eV_per_atom": -0.23}, {"formula": "N2", "space_group": "P4_2/mnm", "share_of_atoms": 0.1, "formation_energy_eV_per_atom": -0.047, "structure_is_from": "the Materials Project"}, {"formula": "Cu", "share_of_atoms": 0.1}, {"formula": "C", "share_of_atoms": 0.05}], "energy_above_that_mixture_meV_per_atom": 148}, "measured": ["Measured at an unlisted temperature: a = 8.461 Å, b = 10.320 Å, c = 10.573 Å and β = 118.94° (Chen et al., CrystEngComm, 2011; COD 7206020). The relaxed volume is 8.6% smaller. In the measured cell, the relaxed fractional coordinates put every atom but H within 0.07 Å of its measured place, and every H within 0.34 Å. A measured place of H is often rough, above all where it was found with X-rays, which hardly see H and put it too near the atom that it is bonded to.", "Measured: volume 10.10 Å³/atom (293 K, diffraction)."], "structure": {"cell": {"a": 8.082, "b": 10.222, "c": 10.409, "beta": 120.83}, "sites": [["Cu", "4e", 0.1552, 0.1155, 0.1604], ["Cu", "4e", 0.295, 0.6176, 0.4881], ["C", "4e", 0.1158, 0.2435, 0.3994], ["C", "4e", 0.2256, 0.1255, 0.804], ["C", "4e", 0.2728, 0.6157, 0.8669], ["C", "4e", 0.3637, 0.7462, 0.2648], ["N", "4e", 0.0478, 0.132, 0.4298], ["N", "4e", 0.1563, 0.2484, 0.7887], ["N", "4e", 0.1555, 0.1466, 0.9779], ["N", "4e", 0.2278, 0.0605, 0.9151], ["N", "4e", 0.2611, 0.5553, 0.7507], ["N", "4e", 0.3213, 0.6455, 0.683], ["N", "4e", 0.334, 0.7414, 0.8809], ["N", "4e", 0.4166, 0.631, 0.2287], ["H", "4e", 0.0214, 0.6514, 0.0141], ["H", "4e", 0.0369, 0.5789, 0.1639], ["H", "4e", 0.2378, 0.5682, 0.9427], ["H", "4e", 0.273, 0.0844, 0.7327], ["H", "4e", 0.4801, 0.6437, 0.1671], ["H", "4e", 0.5002, 0.5741, 0.3194]], "relaxed_in": "r²SCAN+rVV10", "before_relaxation": {"source": "a measured one from the Crystallography Open Database", "space_group": "P2_1/c", "cell": {"a": 8.461, "b": 10.32, "c": 10.573, "beta": 118.94}, "sites": [["Cu", "4e", 0.1619, 0.1153, 0.1614], ["Cu", "4e", 0.302, 0.6169, 0.4876], ["C", "4e", 0.1171, 0.2452, 0.3972], ["C", "4e", 0.2259, 0.1259, 0.8035], ["C", "4e", 0.2686, 0.6182, 0.8602], ["C", "4e", 0.3621, 0.7468, 0.2613], ["N", "4e", 0.049, 0.1347, 0.427], ["N", "4e", 0.156, 0.2473, 0.7875], ["N", "4e", 0.1604, 0.1481, 0.9777], ["N", "4e", 0.2323, 0.0632, 0.9147], ["N", "4e", 0.2581, 0.5579, 0.7462], ["N", "4e", 0.3202, 0.6471, 0.6791], ["N", "4e", 0.3331, 0.7416, 0.8754], ["N", "4e", 0.4169, 0.6331, 0.2253], ["H", "4e", 0.012, 0.651, 0.034], ["H", "4e", 0.023, 0.596, 0.159], ["H", "4e", 0.228, 0.577, 0.93], ["H", "4e", 0.265, 0.087, 0.735], ["H", "4e", 0.469, 0.65, 0.176], ["H", "4e", 0.475, 0.592, 0.29]]}}, "notes_on_the_results": {"notes": ["DFT reaches this structure both by itself and after a learned potential has taken the relaxation's first steps. No distortion of lower symmetry was looked for, except any that an order of spins or orbitals brings, so the crystal may be unstable against one.", "Its volume ends 9% smaller than in the measured structure from which it began. The calculation leaves out thermal and zero-point expansion.", "The strongest bonds, judged by their lengths, form layers, and the shortest contact between those is H–H at 2.35 Å. Between atoms other than H it is Cu–N at 3.04 Å.", "Another structure of this formula, a measured one (COD 7206018) in space group P2_1/c too, lies 1 meV per atom below the crystal, which counts as a tie, and its volume is about 2% smaller.", "The relaxed crystal is itself among the listed phases, and the Materials Project or the COD lists a sample in its space group.", "No moments survive from a start with parallel spins.", "The band gap is indirect, from Γ to a point near k = (0, 0.22, 0). At their nearest, the two edges' k-points lie 0.14 Å⁻¹ apart. The least direct gap lies at a point near k = (0, 0.11, 0). Here k is in the reciprocal axes of the conventional cell."]}, "run_times": {"relaxation_and_ground_state": ["The learned potential PET-MAD, first guess at the structure, which DFT may not use (80 atoms): 24 s on 4 vCPUs (Intel Xeon).", "r²SCAN+rVV10 single point, 2 runs (80 atoms, 16 k-points, spin-polarised): 14 to 16 s each on 16 vCPUs (AMD EPYC).", "r²SCAN+rVV10 relaxation, 4 runs (80 atoms): from 33 s (8 k-points, 6 steps) to 67 s (8 k-points, 10 steps) on 16 vCPUs, summing to 3.2 min.", "r²SCAN+rVV10 single point with band energies, 3 runs (80 atoms, 16 k-points): from 15 s (bands at 20 k-points) to 33 s (bands at 18 k-points) on 16 vCPUs, summing to 79 s.", "Together these used 82 vCPU-minutes."]}}